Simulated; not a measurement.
{"formula": "YSc3Te2", "space_group": "C2/m", "property": "orbital make-up of the electronic states", "method": {"name": "r²SCAN+rVV10, with Löwdin's projections of the states", "program": "our DFT code", "known_error": "In our tests on 61 crystals, our DFT code and VASP agreed within 0.05 eV on a centre and 1 point on a share nine times in ten, but another choice of orbitals often changes a share by 10 to 60% of itself, and typically moves a centre by 0.1 eV, or by 0.3 for an early metal's d and 0.7 for a metal's p."}, "notes": ["Our DFT code projects the states on free atoms' orbitals, made orthogonal by Löwdin's method, and our own script averages over energy, so counts and shares are approximate.", "A shell's centre is the mean energy of the middle 80% of its filled states, over all its element's atoms, and its marks are the means around their 10% and 90% points. Its count includes its share of the bonds, so a formally empty shell has one too.", "Energies are from the Fermi level, and states are counted down to −17 eV. A shell may have gaps between its marks, so its centre is a mean and needn't be a level. Weight in a distant band can pull a mark far out, and the centre too.", "Densities of states are of both spins, and are converged to about 5%, except beside narrow peaks and in dips. Those at the Fermi level are averaged over about 0.1 eV, so beside a steep edge they take in its tail.", "The rest of the states lies in shells that aren't named, such as most elements' outer s, or in no orbital, as between the atoms. Most metals' empty p shells aren't projected on, so their neighbours' counts and shares take in part of that weight.", "The d shells of Y and Sc are wide enough to take in part of the neighbours' states, so their weight in the filled states and at the Fermi level can be too high.", "These states are calculated without spin–orbit coupling, which would split Te 5p.", "The remaining notes are on the crystal's structure and ground state.", "r²SCAN+rVV10 can give a metal moments that are too large, or that the real one lacks, and can choose the wrong order."], "caution": "The crystal's structure or ground state is in some doubt; see the notes after the results.", "values": {"filled_shells": {"Y 4d": {"electrons_per_atom": 2.3, "centre_eV": null, "lower_mark_eV": null, "upper_mark_eV": -0.4}, "Sc 3d": {"electrons_per_atom": 1.9, "centre_eV": -1.17, "lower_mark_eV": -4.0, "upper_mark_eV": -0.3}, "Te 5s": {"electrons_per_atom": 1.7, "centre_eV": -12.49, "lower_mark_eV": -13.1, "upper_mark_eV": -10.8}, "Te 5p": {"electrons_per_atom": 4.6, "centre_eV": -4.19, "lower_mark_eV": -5.7, "upper_mark_eV": -2.5}}, "states_at_the_fermi_level_per_eV_per_atom": 0.43, "mean_states_per_eV_per_atom_in_ranges_from_the_fermi_level": {"−1.5 to 0 eV": 0.69, "−0.3 to 0 eV": 0.49, "0 to 0.3 eV": 0.72, "0 to 1.5 eV": 0.95}, "shares_at_the_fermi_level_percent": {"Sc 3d": 71, "Y 4d": 18, "Te 5p": 3, "the rest": 8}, "states_at_the_fermi_level_per_eV_per_atom_of_its_element": {"Y 4d": 0.47, "Sc 3d": 0.61, "Te 5s": 0.004, "Te 5p": 0.039}}, "structure": {"cell": {"a": 15.13, "b": 4.022, "c": 11.488, "beta": 117.87}, "sites": [["Y", "4i", 0.1344, 0, 0.0632], ["Sc", "4i", 0.0415, 0, 0.3594], ["Sc", "4i", 0.2826, 0, 0.6114], ["Sc", "4i", 0.383, 0, 0.4025], ["Te", "4i", 0.1926, 0, 0.8141], ["Te", "4i", 0.4814, 0, 0.844]], "relaxed_in": "r²SCAN+rVV10", "starting_structure": "a calculated one from the Alexandria database"}, "ground_state": {"method": "r²SCAN+rVV10", "program": "our DFT code", "energy_above_hull_meV_per_atom": 62, "magnetic_order": "ferromagnetic", "kind_of_order_is_decided_in_this_method": false}, "notes_on_the_results": {"notes": ["Part of Y 4d lies far down, among the s bands, which pull its lower mark down to −8.9 eV, and can pull its centre too, which comes out at −2.89 eV, so neither is given as a value.", "Within 1.5 eV of the Fermi level the density of states, per eV and atom and averaged over about 0.1 eV, is highest (1.22) at −0.55 eV. It stays above half of that from −1.18 to −0.23 eV. Within 1.5 eV of the Fermi level it is lowest (0.31) at the lower end of that range.", "The remaining notes are on the crystal's structure and ground state.", "The magnetic order is undecided, since the lowest states are too close to rank with confidence."]}, "run_times": {"this_property": ["Our DFT code, r²SCAN+rVV10 single point with density of states (12 atoms, 10×10×10 k-mesh, 17×17×17 k-mesh for the density of states, spin-polarised): 17 min on 16 vCPUs (Intel Xeon)."]}}